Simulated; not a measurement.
{"formula": "Cs6AuH3Br2", "space_group": "C2/m", "property": "effective masses", "method": {"name": "r²SCAN+rVV10 without spin–orbit coupling or phonons, as the bare bands' conductivity masses, averaged over each edge's carriers at 300 K", "program": "The DFT code and BoltzTraP2 26.3.1", "known_error": "In our tests against HSE06 with spin–orbit coupling, r²SCAN's mean masses were 8% off for the electrons of 12 semiconductors and 13% off for the holes of nine, which were mostly too light."}, "notes": ["A carrier's mass is the harmonic mean over directions.", "The distance to the next band is the least at one k-point, among the states within 0.1 eV of the edge.", "Spin–orbit coupling on its heavy atoms can change the masses markedly.", "Coordinates of k are in the reciprocal axes of the conventional cell.", "The remaining notes are on the crystal's structure and ground state.", "In our tests on compounds of Rh, Ir, Pd, Pt or Au with oxygen or a halogen, the gap in r²SCAN+rVV10 was typically 30 to 50% narrower than HSE06's, which may itself be too wide."], "structure": {"cell": {"a": 20.899, "b": 4.741, "c": 9.623, "beta": 104.08}, "sites": [["Cs", "4i", 0.1586, 0, 0.6043], ["Cs", "4i", 0.1743, 0, 0.0625], ["Cs", "4i", 0.4918, 0, 0.2696], ["Au", "2a", 0, 0, 0], ["H", "2c", 0, 0, 0.5], ["H", "4i", 0.3328, 0, 0.1665], ["Br", "4i", 0.3336, 0, 0.6669]], "relaxed_in": "r²SCAN+rVV10", "starting_structure": "a calculated one from the Alexandria database"}, "values": {"electron_mass_mₑ": 0.65, "electron_masses_by_direction_mₑ": {"along b": 0.32, "along c": 0.67, "normal to the bc plane": 42}, "electron_density_of_states_mass_mₑ": 1.4, "effective_density_of_conduction_states_at_300_K_per_cm3": 4.3e+19, "conduction_bottom_at": "zone-boundary point k = (0.5, 0.5, 0)", "distance_to_the_next_conduction_band_eV": 0.54, "hole_mass_mₑ": 2.3, "hole_masses_by_direction_mₑ": {"along b": 1.4, "along c": 1.9, "normal to the bc plane": 13}, "hole_density_of_states_mass_mₑ": 3.3, "effective_density_of_valence_states_at_300_K_per_cm3": 1.5e+20, "valence_top_at": "near k = (0, 0.5, 0)", "distance_to_the_next_valence_band_eV": 0.04}, "ground_state": {"method": "r²SCAN+rVV10", "program": "dft", "energy_above_hull_meV_per_atom": 50, "magnetic_order": "none"}, "notes_on_the_results": {"notes": ["The conduction band comes within 0.02 eV of its bottom at a point near k = (0, 0.5, 0) too."]}, "run_times": {"this_property": ["r²SCAN+rVV10 single point with band energies, 5 runs (12 atoms, 24 k-points): from 6 s (bands at 40 k-points) to 24 s (bands at 320 k-points) on 16 vCPUs, summing to 79 s.", "BoltzTraP2, band interpolation and Boltzmann transport (12 atoms, 4 bands, 492 irreducible k-points): 3 s on 4 vCPUs (AMD EPYC).", "Together these used 21 vCPU-minutes."]}}